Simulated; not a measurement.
{"film": "amorphous Hf₂Si₂O₅N₂", "guest": "Ni", "charge": "+1", "method": "Plane-wave PAW DFT in our DFT code, at Γ, in fixed periodic cells with one added atom of the guest. Many starts were proposed by a learned potential, and r²SCAN found every structure here, with a cutoff of 330 eV, coarse grids and a held total spin. Energies are single points at those structures, with a free spin and the program's search for lower electronic states, in r²SCAN, r²SCAN+rVV10 and PBEsol at 570 eV, and in HSE06 and DD-PBE0 at 510 eV. (The cutoffs are smooth, and the program's warnings quote their upper ends, 10% higher.) Another method may prefer another site, spin or path than r²SCAN's. DD-PBE0 is PBE0 with 1/ε∞ of exact exchange, here 0.27. A full shell with a wide gap was tested for a magnetic state only in r²SCAN. There is no spin–orbit coupling, and no thermal or zero-point term. A cell's highest filled and lowest empty Kohn–Sham levels are given where they lie at the guest, shifted for its images, which can put them outside the gap.", "cells": "The film is modelled by 6 periodic cells, with no surface, which were chosen from 12 for a low energy, a wide gap and few dangling bonds. First the learned potential PET-MAD-S 1.6 quenched them from the melt at a median rate of about 70 K/ps, with springs to keep hot anions from pairing. r²SCAN, in an earlier build of our DFT code, then aged each by keeping whichever of over 100 local disturbances lowered it, and r²SCAN+rVV10 relaxed it to zero stress. This record uses 2 of them.", "check_against_measurements": "This film and charge haven't been checked. In the method's main check, which it missed, singly charged ions' barriers in SiO₂ and As₂Se₃ were about a quarter too low. Six looser comparisons were from 56% too low to 31% too high, and four disputed or doubtful measurements were missed by factors of 2 to 9.", "known_errors": "Cells' barriers scatter by a median 21% of their mean. A missed chain leaves a barrier too high, and a missed site too low. Searched twice as hard from another seed, 11 barriers under 2.8 eV moved by a mean of 7% (37% at worst). Higher ones are usually too high: 11 moved by a mean of 12% (39% at worst), mostly downwards. The RPA, at r²SCAN's structures, differed from 113 full shells' barriers by a mean of 4%, and VASP's r²SCAN from 14 barriers by 1%. In cells four times as large, 9 barriers at charge +1 moved by a mean of 1.4%, and 3 other saddles weren't found again. Real films have rarer and deeper traps, and other defects, than a few small cells do.", "film_alone": {"atoms_in_a_cell": {"Hf": 20, "N": 20, "O": 50, "Si": 20}, "density_g_per_cm3": 6.31, "r²SCAN_permittivity_at_Γ_as_a_median_of_three_cells": {"static": 11.9, "optical": 3.76}, "gap_at_Γ_eV": {"r²SCAN": 3.48, "r²SCAN+rVV10": 3.44, "PBEsol": 3.03, "HSE06": 4.38, "DD-PBE0": 5.3}}, "definitions": "A cell's barrier is the highest top on the lowest chain of hops found that takes the guest from its lowest site to a site at least 10 Å away, and counts from the lowest site. The search, in r²SCAN, pulled the guest from the low sites in many directions, ran elastic bands between some of them, converged the saddles that mattered, and relaxed to both sides of each. The other methods were run only at the first site and r²SCAN's one or two highest tops, so they can miss their own highest. It's that atom's own barrier, with no field and no other defect. The charge is the whole cell's, and the barrier has no correction for its images. The film's strain energy is that of its atoms as they stand, with the guest taken away, over the untouched film. Its lasting change compares the last site with the first, each emptied and relaxed. Two of the film's atoms count as bonded up to 0.33 Å over their covalent radii's sum, unless both are Si, Ge, B or P and they share two or more N, O or C neighbours. A bond is listed as broken or made only if their distance also changes by over 0.5 Å, and a metal's contacts with metals, Si or Ge aren't listed.", "this_charge's_mean_energy_over_the_stablest_at_mid-gap_eV": {"r²SCAN": 0.02, "HSE06": 0.0}, "mean_barrier_eV": {"r²SCAN": 1.92, "r²SCAN+rVV10": 1.94, "PBEsol": 1.64, "HSE06": 1.88, "DD-PBE0": 1.9}, "methods_spread_percent_of_r²SCAN's": 16, "methods_agree_on_the_cells'_order": false, "rates": {"about": "log₁₀ of the rate a second of such a move, from each method's mean barrier, with an assumed prefactor of 10¹³ a second, no field, and the film and the charge unchanged. An error of 0.2 eV is 1.5 powers of ten at 400 °C.", "100 °C": {"r²SCAN": -12.9, "r²SCAN+rVV10": -13.2, "PBEsol": -9.1, "HSE06": -12.4, "DD-PBE0": -12.7, "r²SCAN's_slowest_and_fastest_cells": [-15.7, -10.2]}, "400 °C": {"r²SCAN": -1.4, "r²SCAN+rVV10": -1.5, "PBEsol": 0.7, "HSE06": -1.1, "DD-PBE0": -1.2, "r²SCAN's_slowest_and_fastest_cells": [-2.9, 0.2]}}, "by_cell": {"cell 1": {"search": "6 paths that a learned potential proposed, 249 pulls and 19 bands met 100 sites and 27 converged saddles, in 7,394 force calls, of which the last 3,732 gained little or nothing.", "barrier_eV": {"r²SCAN": 2.12, "r²SCAN+rVV10": 2.13, "PBEsol": 1.49, "HSE06": 2.27, "DD-PBE0": 2.31}, "r²SCAN": {"lowest_site": {"film's_bonds_changed": "none", "neighbours_Å": "O 2.02, N 2.02, O 2.04, O 2.40", "guest's_Bader_charge_e": 0.75, "cell's_moment_μB": 1.0, "guest's_Hirshfeld_moment_μB": 0.96, "highest_filled_level": {"over_the_film's_valence_edge_eV": 0.95, "share_on_the_guest": 0.88}, "lowest_empty_level": {"over_the_film's_valence_edge_eV": 3.19, "share_on_the_guest": 0.48}, "film's_strain_energy_eV": 0.7, "atoms_within_3.6_Å_of_the_guest_xyz": "O -0.69 -1.05 -1.58; N 1.68 0.34 -1.07; O 0.24 0.64 1.92; O -1.76 -1.22 1.09; Hf -0.24 -2.63 -0.41; O -2.65 1.08 -0.65; O -0.55 2.32 -1.84; Si 1.53 1.65 2.13; Hf -1.19 -0.54 2.91; Si 3.03 0.98 -0.26; O 1.71 -2.56 -0.86; N 2.82 0.85 1.40; Hf 1.77 -1.22 -2.50; Hf 1.34 1.89 -2.41; Si -2.11 2.02 -1.88; O 0.71 -3.10 1.47"}, "highest_top": {"distance_from_the_lowest_site_Å": 3.1, "film's_bonds_changed_since_then": {"broken": {"Hf–O": 1}}, "neighbours_Å": "O 1.82, N 2.00, N 2.02, N 2.34, Si 2.35, Hf 2.40", "guest's_Bader_charge_e": 0.55, "cell's_moment_μB": 1.0, "guest's_Hirshfeld_moment_μB": 0.81, "highest_filled_level": {"over_the_film's_valence_edge_eV": 0.72, "share_on_the_guest": 0.62}, "lowest_empty_level": {"over_the_film's_valence_edge_eV": 1.9, "share_on_the_guest": 0.68}, "film's_strain_energy_eV": 1.61, "atoms_within_3.6_Å_of_the_guest_xyz": "O -0.91 -0.25 1.56; N -1.27 0.18 -1.54; N 1.34 1.20 -0.92; N 1.31 -1.56 -1.16; Si 0.05 1.17 -2.05; Hf 2.32 -0.44 0.43; Hf -2.53 -0.05 0.34; N 2.09 1.15 1.66; Hf -0.03 -1.75 2.46; Si 0.40 -2.92 -0.72; N -0.40 -3.01 0.84; Hf 1.60 2.72 0.47; O -0.33 3.05 1.02; O -2.58 2.07 -0.21; O 1.98 -1.61 2.12; Si 1.66 -1.04 -2.76; O 0.71 0.24 -3.31; O -2.79 -1.87 -0.53; Hf -1.88 -1.66 -2.42; Si -1.91 2.85 1.07"}, "hops": [{"top_eV": 2.12, "neighbours_at_the_top_Å": "O 1.82, N 2.00, N 2.02, N 2.34, Si 2.35, Hf 2.40", "next_site_eV": 1.39, "neighbours_there_Å": "O 1.93, N 1.96, N 2.04, N 2.08, Si 2.25, Hf 2.56", "guest_moves_Å": 3.7, "film's_largest_move_Å": 0.4, "lesser_sites_passed": 2}, {"top_eV": 2.05, "neighbours_at_the_top_Å": "O 1.95, N 2.02, N 2.02, N 2.06, Si 2.27, Hf 2.58", "next_site_eV": 0.08, "neighbours_there_Å": "O 1.93, N 2.01, O 2.04, O 2.15, Hf 2.60", "guest_moves_Å": 3.1, "film's_largest_move_Å": 1.9, "lesser_sites_passed": 1}, {"top_eV": 1.29, "neighbours_at_the_top_Å": "O 1.92, O 1.98, N 2.02, O 2.17, Hf 2.64", "next_site_eV": 0.72, "neighbours_there_Å": "O 1.90, O 1.99, N 2.04, O 2.07", "guest_moves_Å": 2.2, "film's_largest_move_Å": 1.8, "lesser_sites_passed": 2}, {"top_eV": 1.13, "neighbours_at_the_top_Å": "O 1.89, O 1.97, O 2.02", "next_site_eV": 0.67, "neighbours_there_Å": "O 2.06, O 2.08, O 2.13, N 2.24", "guest_moves_Å": 1.5, "film's_largest_move_Å": 0.4}, {"top_eV": 1.39, "neighbours_at_the_top_Å": "O 1.81, O 1.81, Si 2.17", "next_site_eV": 0.24, "neighbours_there_Å": "N 1.92, O 1.95, N 1.96, Si 2.24, O 2.45", "guest_moves_Å": 3.6, "film's_largest_move_Å": 0.5, "lesser_sites_passed": 3}, {"top_eV": 1.08, "neighbours_at_the_top_Å": "O 1.92, O 1.98, N 2.05, Hf 2.55", "next_site_eV": 0.06, "neighbours_there_Å": "O 1.94, O 2.00, N 2.06, Hf 3.02", "guest_moves_Å": 4.4, "film's_largest_move_Å": 0.3, "lesser_sites_passed": 5}], "film's_bonds_changed_at_the_end": "none", "lasting_change_in_the_film_eV": 0.0}}, "cell 2": {"search": "237 pulls and 15 bands met 101 sites and 23 converged saddles, in 8,313 force calls, of which the last 3,720 gained little or nothing.", "barrier_eV": {"r²SCAN": 1.72, "r²SCAN+rVV10": 1.75, "PBEsol": 1.78, "HSE06": 1.49, "DD-PBE0": 1.5}, "r²SCAN": {"lowest_site": {"film's_bonds_changed": "none", "neighbours_Å": "N 1.98, O 2.00, O 2.08", "guest's_Bader_charge_e": 0.69, "cell's_moment_μB": 1.0, "guest's_Hirshfeld_moment_μB": 0.94, "highest_filled_level": {"over_the_film's_valence_edge_eV": 1.16, "share_on_the_guest": 0.88}, "lowest_empty_level": {"over_the_film's_valence_edge_eV": 2.91, "share_on_the_guest": 0.62}, "film's_strain_energy_eV": 0.71, "atoms_within_3.6_Å_of_the_guest_xyz": "N -0.87 -1.76 0.23; O 1.48 1.32 0.28; O -0.96 1.82 -0.33; Si -2.48 -1.14 0.07; O -2.40 -0.32 1.53; O 2.69 -0.99 0.34; Hf 0.14 2.55 1.38; Si 2.87 0.58 -0.12; O 1.26 -1.27 -2.52; O -2.68 -0.61 -1.50; Hf -0.97 -1.88 2.52; O 0.94 -1.46 2.92; O -0.29 1.55 3.02; Si -1.98 2.53 -1.35; O 0.77 1.23 -3.22; Si 1.92 0.15 -2.98"}, "highest_top": {"distance_from_the_lowest_site_Å": 3.4, "film's_bonds_changed_since_then": {"broken": {"Hf–N": 1}}, "neighbours_Å": "O 1.98, N 2.09", "guest's_Bader_charge_e": 0.72, "cell's_moment_μB": 1.0, "guest's_Hirshfeld_moment_μB": 0.94, "highest_filled_level": {"over_the_film's_valence_edge_eV": 1.59, "share_on_the_guest": 0.92}, "film's_strain_energy_eV": 0.7, "atoms_within_3.6_Å_of_the_guest_xyz": "O -0.26 -0.97 1.71; N 1.14 -1.67 -0.50; Si 1.00 -1.90 1.28; O -1.22 -1.22 -1.90; Si -0.01 -2.24 -1.63; O -2.69 -0.43 0.83; Hf -1.87 -0.01 2.68; N 2.45 -1.39 1.98; O 2.29 2.29 -1.24; N -0.65 1.64 3.14"}, "hops": [{"top_eV": 1.36, "neighbours_at_the_top_Å": "O 1.92, O 1.96, O 2.06", "next_site_eV": 0.92, "neighbours_there_Å": "O 1.93, O 1.97, O 2.01, N 2.39", "guest_moves_Å": 2.4, "film's_largest_move_Å": 0.4}, {"top_eV": 1.72, "neighbours_at_the_top_Å": "O 1.98, N 2.09", "next_site_eV": 0.9, "neighbours_there_Å": "N 1.95, O 2.11, N 2.18", "guest_moves_Å": 2.9, "film's_largest_move_Å": 0.3, "lesser_sites_passed": 1}, {"top_eV": 1.58, "neighbours_at_the_top_Å": "O 1.94, O 1.98, O 2.47", "next_site_eV": 0.74, "neighbours_there_Å": "O 2.00, O 2.07, N 2.15, O 2.17, Hf 2.59", "guest_moves_Å": 2.8, "film's_largest_move_Å": 0.6, "lesser_sites_passed": 1}, {"top_eV": 1.48, "neighbours_at_the_top_Å": "O 2.02, O 2.02, O 2.27, O 2.49", "next_site_eV": 0.67, "neighbours_there_Å": "O 1.94, O 1.99, O 2.08, O 2.13", "guest_moves_Å": 2.7, "film's_largest_move_Å": 0.4, "lesser_sites_passed": 2}, {"top_eV": 1.11, "neighbours_at_the_top_Å": "O 1.98, O 2.16, O 2.22, Hf 2.94", "next_site_eV": 0.85, "neighbours_there_Å": "O 1.94, N 2.02, O 2.32, Hf 2.76", "guest_moves_Å": 2.0, "film's_largest_move_Å": 0.3}], "film's_bonds_changed_at_the_end": "none", "lasting_change_in_the_film_eV": 0.0}}}, "run_times": ["further relaxations at one charge, in r²SCAN at the searches' cutoff, in our DFT code (111 atoms): 127 s on one H200.", "a stretch of the search for hops, in r²SCAN at the searches' cutoff, in our DFT code, 2 runs (111 atoms): 999 to 1,214 s each on one H200.", "searches for saddles and their ends with a learned potential, and not DFT, 2 runs (111 atoms): 441 to 453 s each on one shared H100.", "saddles from proposed paths, in r²SCAN at the searches' cutoff, in our DFT code (111 atoms): 249 s on one H200.", "bands that could complete a lower chain, in r²SCAN at the searches' cutoff, in our DFT code, 2 runs (111 atoms): 61 to 71 s each on one H100.", "single points in r²SCAN, with the search for lower states, in our DFT code, 6 runs (110 to 111 atoms): 280 to 1,033 s each on 8 vCPUs (AMD EPYC 9755).", "single points in r²SCAN, then r²SCAN+rVV10, then PBEsol, with the search for lower states, in our DFT code, 6 runs (111 atoms): 272 to 451 s each on 8 vCPUs (AMD EPYC 9755).", "single points in HSE06, then DD-PBE0, with the search for lower states, in our DFT code, 6 runs (111 atoms): 33 to 52 s each on one H100.", "relaxations of the film with the guest taken out, in r²SCAN at the searches' cutoff, in our DFT code, 2 runs (110 atoms): 196 to 214 s each on 4 vCPUs (AMD EPYC 9755).", "further relaxations at one charge, in r²SCAN at the searches' cutoff, in our DFT code (111 atoms): 161 s on one H100.", "a stretch of the search for hops, in r²SCAN at the searches' cutoff, in our DFT code (111 atoms): 2,710 s on one H100."]}